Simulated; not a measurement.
{"formula": "Sr2CrN3", "space_group": "P-1", "property": "surface energy and band edges", "of": {"face": "(0 0 1)", "termination": "N, with Sr at 0.48 Å beneath it as cut"}, "method": {"name": "r²SCAN on a slab, with HSE06 for the band edges that are marked so", "program": "dft", "known_error": "In our tests on ten faces, ionisation energies were on average 0.4 eV off in HSE06 and 0.8 in r²SCAN, and up to 1.1 and 1.7 too low (MgO), and seven faces' affinities 0.3 and 0.4 eV off on average, and up to 0.9 and 1.2; the surface energy is untested."}, "notes": ["The cut breaks 19.6 Sr–N (2.65 to 2.70 Å) bonds per nm², for the two new faces together.", "The slab is bare and stoichiometric. A learned potential (PET-OMat) chose its cut and starting positions, from which r²SCAN relaxed it, with its middle held. A reconstruction may have been missed."], "structure": {"cell": {"a": 5.716, "b": 5.952, "c": 6.644, "alpha": 72.94, "beta": 67.99, "gamma": 64.38}, "sites": [["Sr", "2i", 0.0839, 0.1851, 0.1699], ["Sr", "2i", 0.3416, 0.557, 0.3032], ["Cr", "2i", 0.3617, 0.0575, 0.6819], ["N", "2i", 0.1327, 0.3542, 0.7372], ["N", "2i", 0.3089, 0.9163, 0.4923], ["N", "2i", 0.4003, 0.8377, 0.909]], "relaxed_in": "r²SCAN", "starting_structure": "a measured one from the Crystallography Open Database", "slab": {"atoms": 36, "thickness_A": 18.3, "surface_cell": {"a": 5.72, "b": 5.95, "gamma": 64.4}}}, "values": {"surface_energy_J_per_m2": 0.96, "ionisation_energy_eV": 3.27, "electron_affinity_eV": 2.34, "ionisation_energy_hse06_eV": 3.91, "electron_affinity_hse06_eV": 1.96, "gap_at_face_eV": 0.93, "tensile_surface_stress_averaged_over_directions_N_per_m": 1.0, "outer_atoms_move_out_from_slab_middle_A": {"N": -0.07}}, "ground_state": {"method": "r²SCAN", "program": "dft", "energy_above_hull_meV_per_atom": 0, "magnetic_order": "none"}, "notes_on_the_results": {"notes": ["The remaining notes are on the crystal's structure and ground state.", "At its size, the gap in r²SCAN is typically 20 to 40% too narrow, by our tests, and can be under half the real one."]}, "run_times": {"this_property": ["The learned potential PET-OMat, first guess at the structure, which DFT may not use (12 atoms): 10 s on 4 vCPUs (AMD EPYC).", "The learned potential PET-OMat, screening and relaxations of candidate slabs, 3 runs (at most 128 atoms): from 46 s (1 face) to 9.3 min (17 faces) on 16 vCPUs (AMD EPYC), summing to 11 min.", "r²SCAN relaxation in a fixed cell, 6 runs (16 k-points, cell with vacuum): from 16 s (24 atoms, 5 steps) to 63 s (60 atoms, 7 steps) on 16 vCPUs (AMD EPYC), summing to 3.1 min.", "r²SCAN single point, 10 runs: from 8 s (12 atoms, 150 k-points) to 51 s (60 atoms, 25 k-points, cell with vacuum) on 16 vCPUs (AMD EPYC), summing to 3.1 min.", "r²SCAN single point, 2 runs (24 atoms, 9 k-points, cell with vacuum): 18 to 20 s each on 4 vCPUs (AMD EPYC).", "r²SCAN single point with band energies, 3 runs (25 k-points, cell with vacuum): from 44 s (36 atoms, bands at 29 k-points) to 62 s (60 atoms, bands at 20 k-points) on 16 vCPUs (AMD EPYC), summing to 2.6 min.", "r²SCAN single point with band energies, 2 runs (12 atoms, 100 k-points, bands at 1 k-point): 15 to 16 s each on 4 vCPUs (AMD EPYC).", "HSE06 single point with band energies (12 atoms, 100 k-points, bands at 6 k-points): 26 s on 16 vCPUs (AMD EPYC).", "HSE06 single point, 3 runs (9 k-points, cell with vacuum): from 5.1 min (24 atoms) to 15 min (36 atoms) on 16 vCPUs (AMD EPYC), summing to 26 min.", "Together these used 12 vCPU-hours.", "These runs were for 3 cuts of its faces together."]}}